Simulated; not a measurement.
{"formula": "V2CrRu", "space_group": "P4/mmm", "property": "orbital make-up of the electronic states", "method": {"name": "r²SCAN, with Löwdin's projections of the states", "program": "our DFT code", "known_error": "In our tests on 61 crystals, our DFT code and VASP agreed within 0.05 eV on a centre and 1 point on a share nine times in ten, but another choice of orbitals often changes a share by 10 to 60% of itself, and typically moves a centre by 0.1 eV, or by 0.3 for an early metal's d and 0.7 for a metal's p."}, "notes": ["Our DFT code projects the states on free atoms' orbitals, made orthogonal by Löwdin's method, and our own script averages over energy, so counts and shares are approximate.", "A shell's centre is the mean energy of the middle 80% of its filled states, over all its element's atoms, and its marks are the means around their 10% and 90% points. Its count includes its share of the bonds, so a formally empty shell has one too.", "Energies are from the Fermi level, and states are counted down to −12 eV, or −17 for V 3d and Cr 3d. A shell may have gaps between its marks, so its centre is a mean and needn't be a level. Weight in a distant band can pull a mark far out, and the centre too.", "Densities of states are of both spins, and are converged to about 5%, except beside narrow peaks and in dips. Those at the Fermi level are averaged over about 0.1 eV, so beside a steep edge they take in its tail.", "The rest of the states lies in shells that aren't named, such as most elements' outer s, or in no orbital, as between the atoms. Most metals' empty p shells aren't projected on, so their neighbours' counts and shares take in part of that weight.", "The remaining notes are on the crystal's structure and ground state.", "r²SCAN puts the magnetic metals Cr, Fe and Co too low in energy beside many of their compounds, so one that has been made can seem unstable, most of all where that element is among its competing phases.", "r²SCAN can give a metal moments that are too large, or that the real one lacks, and can choose the wrong order."], "values": {"filled_shells": {"V 3d": {"electrons_per_atom": 3.8, "centre_eV": -2.26, "lower_mark_eV": -4.4, "upper_mark_eV": -0.7}, "Cr 3d": {"electrons_per_atom": 5.2, "centre_eV": -2.03, "lower_mark_eV": -3.9, "upper_mark_eV": -0.9}, "Ru 4d": {"electrons_per_atom": 7.3, "centre_eV": -3.52, "lower_mark_eV": -4.8, "upper_mark_eV": -1.8}}, "states_at_the_fermi_level_per_eV_per_atom": 0.52, "mean_states_per_eV_per_atom_in_ranges_from_the_fermi_level": {"−1.5 to 0 eV": 0.91, "−0.3 to 0 eV": 0.47, "0 to 0.3 eV": 0.51, "0 to 1.5 eV": 1.24}, "shares_at_the_fermi_level_percent": {"V 3d": 64, "Ru 4d": 12, "Cr 3d": 11, "the rest": 13}, "states_at_the_fermi_level_per_eV_per_atom_of_its_element": {"V 3d": 0.67, "Cr 3d": 0.23, "Ru 4d": 0.25}}, "structure": {"cell": {"a": 4.203, "c": 2.969}, "sites": [["V", "2e", 0, 0.5, 0.5], ["Cr", "1a", 0, 0, 0], ["Ru", "1c", 0.5, 0.5, 0]], "relaxed_in": "r²SCAN", "starting_structure": "a calculated one from the Open Quantum Materials Database"}, "ground_state": {"method": "r²SCAN", "program": "our DFT code", "energy_above_hull_meV_per_atom": 19, "magnetic_order": "ferrimagnetic"}, "notes_on_the_results": {"notes": ["Within 1.5 eV of the Fermi level the density of states, per eV and atom and averaged over about 0.1 eV, is highest (2.26) at +1.20 eV. Within 1.5 eV of the Fermi level it is lowest (0.40) at −0.35 eV."]}, "run_times": {"this_property": ["Our DFT code, r²SCAN single point with density of states (4 atoms, 972 k-points, 5,632-point k-mesh for the density of states, spin-polarised): 90 s on 4 vCPUs (Intel Xeon)."]}}